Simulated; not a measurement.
{"formula": "MnZn13", "space_group": "C2/m", "property": "electric field gradients and quadrupole couplings", "method": {"name": "r²SCAN", "program": "dft", "known_error": "In our tests on 74 crystals, none a known magnet or with a U, 83 quadrupole couplings lay typically 10% from the measured ones, but small ones can be far off, and in four salts with nearly degenerate d orbitals Fe's Mössbauer splittings were mostly 1.6 to 3 times too large."}, "notes": ["The gradients are for atoms at rest. Vzz is the tensor's principal value of largest size. A coupling is the size of eQVzz/h, for the isotope's tabulated quadrupole moment Q (Stone, IAEA, INDC(NDS)-0833, 2021). A site's number counts its element's sites in the structure's order.", "The gradients are those of the magnetic state, whose order, uneven filling of the orbitals or slight distortion can give a site a gradient or an asymmetry that the structure's symmetry forbids. Where it makes a site's atoms differ, the largest is given. An NQR line leaves out the hyperfine field of that order, which would split it.", "The remaining notes are on the crystal's structure and ground state.", "r²SCAN can give a metal moments that are too large, or that the real one lacks, and can choose the wrong order."], "caution": "Some of these results are doubtful; see the notes after them.", "structure": {"cell": {"a": 10.474, "b": 6.969, "c": 5.891, "beta": 106.5}, "sites": [["Mn", "2a", 0, 0, 0], ["Zn", "2c", 0, 0, 0.5], ["Zn", "4i", 0.2309, 0, 0.3691], ["Zn", "4i", 0.3859, 0, 0.0438], ["Zn", "8j", 0.0798, 0.3086, 0.3275], ["Zn", "8j", 0.1829, 0.1903, 0.7907]], "relaxed_in": "r²SCAN", "starting_structure": "a calculated one from the Alexandria database"}, "values": {"sites": {"Mn": {"Vzz_1e21_V_per_m2": -4.18, "asymmetry": 0.13, "Vzz_axis": "at 41° to its shortest bond (to Zn)", "isotope": "55Mn", "quadrupole_coupling_size_MHz": 33.4, "highest_NQR_line_MHz": 9.97}, "Zn1": {"Vzz_1e21_V_per_m2": 1.7, "asymmetry": 0.9, "isotope": "67Zn", "quadrupole_coupling_size_MHz": 5.03, "highest_NQR_line_MHz": 1.35}, "Zn2": {"Vzz_1e21_V_per_m2": 4.12, "asymmetry": 0.29, "isotope": "67Zn", "quadrupole_coupling_size_MHz": 12.1, "highest_NQR_line_MHz": 3.58}, "Zn3": {"Vzz_1e21_V_per_m2": 2.87, "asymmetry": 0.5, "isotope": "67Zn", "quadrupole_coupling_size_MHz": 8.46, "highest_NQR_line_MHz": 2.43}, "Zn4": {"Vzz_1e21_V_per_m2": 2.84, "asymmetry": 0.6, "isotope": "67Zn", "quadrupole_coupling_size_MHz": 8.39, "highest_NQR_line_MHz": 2.37}, "Zn5": {"Vzz_1e21_V_per_m2": 2.69, "asymmetry": 0.37, "isotope": "67Zn", "quadrupole_coupling_size_MHz": 7.92, "highest_NQR_line_MHz": 2.32}}}, "ground_state": {"method": "r²SCAN", "program": "dft", "energy_above_hull_meV_per_atom": 64, "magnetic_order": "antiferromagnetic"}, "notes_on_the_results": {"notes": ["By Löwdin's projections, Mn's d orbitals hold 5.69 electrons, and dxy + dx²−y² − (dxz + dyz)/2 − dz² is −0.13, with z along the axis of Vzz. These counts move charge from anions to cations, so they compare only between sites with like neighbours, and to about 0.03 electron. A positive imbalance makes Vzz more positive, but uneven p orbitals, which aren't counted, often outweigh it.", "At Zn1, Zn2, Zn3, Zn4 and Zn5, a coarser mesh of k-points may change the gradient by up to a quarter, or by 0.04 × 10²¹ V/m² where it is small.", "Where the asymmetry is near 1, Vzz's sign and axis say little.", "The remaining notes are on the crystal's structure and ground state.", "Another structure of this formula, one from the Materials Project in space group C2/m too but with its atoms arranged differently, lies 51 meV per atom below the crystal."]}, "run_times": {"this_property": ["r²SCAN single point with electric field gradients, 2 runs (28 atoms, spin-polarised): 3.1 min (140 k-points) and 7.2 min (252 k-points) on 16 vCPUs (Intel Xeon).", "r²SCAN single point (28 atoms, 240 k-points, spin-polarised): 4.8 min on 16 vCPUs (Intel Xeon).", "Together these used 4.0 vCPU-hours."]}}